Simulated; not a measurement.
{"formula": "Mg2Pd3Au4", "space_group": "C2/m", "property": "orbital make-up of the electronic states", "method": {"name": "r²SCAN, with Löwdin's projections of the states", "program": "our DFT code", "known_error": "In our tests on 61 crystals, our DFT code and VASP agreed within 0.05 eV on a centre and 1 point on a share nine times in ten, but another choice of orbitals often changes a share by 10 to 60% of itself, and typically moves a centre by 0.1 eV, or by 0.3 for an early metal's d and 0.7 for a metal's p."}, "notes": ["Our DFT code projects the states on free atoms' orbitals, made orthogonal by Löwdin's method, and our own script averages over energy, so counts and shares are approximate.", "A shell's centre is the mean energy of the middle 80% of its filled states, over all its element's atoms, and its marks are the means around their 10% and 90% points. Its count includes its share of the bonds, so a formally empty shell has one too.", "Energies are from the Fermi level, and states are counted down to −12 eV. A shell may have gaps between its marks, so its centre is a mean and needn't be a level. Weight in a distant band can pull a mark far out, and the centre too.", "Densities of states are of both spins, and are converged to about 5%, except beside narrow peaks and in dips. Those at the Fermi level are averaged over about 0.1 eV, so beside a steep edge they take in its tail.", "These states are calculated without spin–orbit coupling, which would split Au 5d."], "caution": "Some of these results are doubtful; see the notes after them.", "structure": {"cell": {"a": 12.259, "b": 3.976, "c": 6.376, "beta": 108.76}, "sites": [["Mg", "4i", 0.3454, 0, 0.0058], ["Pd", "2a", 0, 0, 0], ["Pd", "4i", 0.1144, 0, 0.6757], ["Au", "4i", 0.2224, 0, 0.3169], ["Au", "4i", 0.4445, 0, 0.6651]], "relaxed_in": "r²SCAN", "starting_structure": "a calculated one from the Alexandria database"}, "values": {"filled_shells": {"Pd 4d": {"electrons_per_atom": 9.5, "centre_eV": -2.55, "lower_mark_eV": -4.9, "upper_mark_eV": -1.2}, "Au 5d": {"electrons_per_atom": 9.8, "centre_eV": -4.56, "lower_mark_eV": -6.1, "upper_mark_eV": -2.3}}, "states_at_the_fermi_level_per_eV_per_atom": 0.3, "mean_states_per_eV_per_atom_in_ranges_from_the_fermi_level": {"−1.5 to 0 eV": 0.61, "−0.3 to 0 eV": 0.32, "0 to 0.3 eV": 0.31, "0 to 1.5 eV": 0.28}, "shares_at_the_fermi_level_percent": {"Pd 4d": 28, "Au 5d": 12, "the rest": 60}, "states_at_the_fermi_level_per_eV_per_atom_of_its_element": {"Pd 4d": 0.26, "Au 5d": 0.082}}, "ground_state": {"method": "r²SCAN", "program": "our DFT code", "energy_above_hull_meV_per_atom": 64, "magnetic_order": "none"}, "notes_on_the_results": {"notes": ["Within 1.5 eV of the Fermi level the density of states, per eV and atom and averaged over about 0.1 eV, is highest (1.31) at the lower end of that range. Within 1.5 eV of the Fermi level it is lowest (0.26) at the upper end of that range.", "The rest of the states lies in shells that aren't named, such as most elements' outer s, or in no orbital, as between the atoms. At the Fermi level it is so large that the named shells are a poor description. Most metals' empty p shells aren't projected on, so their neighbours' counts and shares take in part of that weight."]}, "run_times": {"this_property": ["Our DFT code, r²SCAN single point with density of states (9 atoms, 600 k-points, 3,564-point k-mesh for the density of states): 82 s on 16 vCPUs (Intel Xeon)."]}}